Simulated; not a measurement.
{"formula": "NaNiO2", "space_group": "C2/m", "property": "relaxed structure and formation energy", "method": {"name": "r²SCAN+U (U = 2.4 eV on Ni)", "program": "dft", "known_error": "On oxides and halides with a U in our tests, it missed measured formation enthalpies by 0.03 eV per atom and volumes by 1% on average. Its competing phases and elements may have used any of our builds. Put on one zero, their energies agreed within 0.13 meV per atom in nine of ten, but about one magnetic run in fifty ended in another state."}, "notes": ["A learned potential took the relaxation's first steps, and DFT finished it. No distortion of lower symmetry was looked for, except any that an order of spins or orbitals brings, so the crystal may be unstable against one.", "The hull is built from a list of measured and predicted phases of these elements, in the same method. Most of those were relaxed by a learned potential and then loosely by DFT, which in a few left the potential's cell as it was.", "The energies of the metals with a U, and of O₂, F₂ and Cl₂, each have a shift that is fitted to measured formation enthalpies.", "The formation energy is relative to bcc Na, Ni's fitted energy and O₂'s fitted energy.", "Its gap is called direct or indirect in the zone of the magnetic cell, which is twice as large as the crystal's primitive cell and folds its bands.", "In our tests on oxides, the gap in r²SCAN with a U missed measured ones by 0.5 eV on average, and was about as often too wide as too narrow.", "r²SCAN+U can choose the wrong magnetic order, or give one to a crystal that really has none."], "caution": "Some of these results are doubtful; see the notes after them.", "values": {"formation_energy_eV_per_atom": -1.359, "energy_above_hull_meV_per_atom": 0, "band_gap_eV": 0.73, "gap_is_direct": false, "least_direct_gap_eV": 1.02, "density_g_per_cm3": 4.8, "volume_Å3_per_atom": 9.83, "magnetic_order": "antiferromagnetic", "kind_of_order_is_decided_in_this_method": true, "net_moment_μB_per_formula_unit": 0.0, "dimensions_of_bonding": 3, "is_polar": false, "nearest_neighbours_Å": {"Ni–O": 1.9, "Na–O": 2.31}, "neighbours": {"Na": "6 O (4 at 2.31 and 2 at 2.35 Å) [NaO₆ octahedron, angles 76 to 104°]", "Ni": "6 O (4 at 1.90 and 2 at 2.18 Å) [NiO₆ octahedron, uneven bonds, angles 84 to 96°]", "O": "3 Ni (2 at 1.90 and 1 at 2.18 Å, the nearest two 96° apart) and 3 Na (2 at 2.31 and 1 at 2.35 Å)"}, "shortest_distances_of_other_pairs_Å": {"Na–Na": 2.83, "Ni–Ni": 2.83, "Na–Ni": 3.09}, "lowest_mixture_of_other_formulas": [{"formula": "Na13Ni11O24", "space_group": "P-1", "share_of_atoms": 0.545, "formation_energy_eV_per_atom": -1.331, "structure_is_from": "the Materials Project"}, {"formula": "Na9Ni11O20", "space_group": "P-1", "share_of_atoms": 0.455, "formation_energy_eV_per_atom": -1.331, "structure_is_from": "the Materials Project"}], "energy_above_that_mixture_meV_per_atom": -28}, "measured": ["Measured at an unlisted temperature: a = 5.330 Å, b = 2.860 Å, c = 5.590 Å and β = 110.50° (Dyer et al., Journal of the American Chemical Society 76, 1499, 1954; COD 4124638). The relaxed volume is 1.5% smaller. In the measured cell, the relaxed fractional coordinates put every atom within 0.05 Å of its measured place.", "The measured magnetic order is antiferromagnetic, in ferromagnetic layers stacked antiferromagnetically, at 5 K, by neutron diffraction, on a powder (Lewis et al., arXiv:cond-mat/0409727, 2004).", "The measured Néel temperature is 20 K, from a peak in the susceptibility, on a powder (de Brion et al., arXiv:cond-mat/0608238, 2006).", "The measured direction of the moments is 80° from the plane of the nickel layers, by neutron diffraction (quoted by de Brion et al., arXiv:1003.4848, 2010).", "The measured Weiss temperature is 36 K, from the magnetic susceptibility, on a powder (de Brion et al., arXiv:cond-mat/0608238, 2006).", "The measured bulk modulus is 119.6 GPa, at 290 K, by neutron diffraction under pressure, on a powder (Nagle-Cocco et al., arXiv:2202.09127, 2022).", "The measured voltage against the metal of its Na atoms is 2.59 V, the first of four plateaus on charging, from the open-circuit voltage, on a powder (quoted by Ahangari et al., Micromachines, 2025).", "A real order can be non-collinear, or repeat over a longer distance than any of the few arrangements that are calculated.", "Measured: density 4.72 g/cm³ (monoclinic low-temperature form).", "Measured: volume 9.98 Å³/atom (diffraction)."], "structure": {"cell": {"a": 5.338, "b": 2.831, "c": 5.572, "beta": 110.92}, "sites": [["Na", "2a", 0, 0, 0], ["Ni", "2d", 0, 0.5, 0.5], ["O", "4i", 0.2136, 0, 0.6975]], "relaxed_in": "r²SCAN+U (U = 2.4 eV on Ni)", "before_relaxation": {"source": "a measured one from the Crystallography Open Database", "space_group": "C2/m", "cell": {"a": 5.33, "b": 2.86, "c": 5.59, "beta": 110.5}, "sites": [["Na", "2a", 0, 0, 0], ["Ni", "2d", 0, 0.5, 0.5], ["O", "4i", 0.222, 0, 0.705]]}}, "notes_on_the_results": {"notes": ["Through its 6 O, Na shares edges with 6 Na and 6 Ni, and corners with 6 Ni. Through its 6 O, Ni shares edges with 6 Na and 6 Ni, and corners with 6 Na.", "Another structure of this formula, one from the Materials Project in space group P2_1/c, lies 8 meV per atom above the crystal.", "The relaxed crystal is itself among the listed phases, one from the Materials Project, and the Materials Project or the COD lists a sample in its space group.", "Occupations of the d shells' natural orbitals, out of 1 for each spin, with U = 2.4 eV on Ni: Ni, majority 1.00 × 3, 0.99, 0.60 and minority 1.00 × 3, 0.35, 0.23.", "The electrons with a U may settle in several states, and this is the lowest that a search found in this cell."]}, "run_times": {"relaxation_and_ground_state": ["r²SCAN+U single point, 21 runs: from 4 s (4 atoms, 320 k-points, spin-polarised, light settings) to 19 s (4 atoms, 980 k-points, spin-polarised) on 4 vCPUs, summing to 3.1 min.", "r²SCAN+U single point, 2 runs (spin-polarised): 4 s (16 atoms, 96 k-points, light settings) and 6 s (8 atoms, 490 k-points) on 16 vCPUs (AMD EPYC).", "r²SCAN+U search for the lowest filling of the orbitals, 3 runs (spin-polarised, light settings): from 6 s to 8 s (both of those: 4 atoms, 64 k-points) on 4 vCPUs (Intel Xeon), summing to 21 s.", "r²SCAN+U relaxation (4 atoms, 500 k-points, spin-polarised, 6 steps): 13 s on 16 vCPUs (AMD EPYC).", "r²SCAN+U single point with band energies, 3 runs (8 atoms, 490 k-points, spin-polarised): from 6 s (bands at 44 k-points) to 9 s (bands at 50 k-points) on 16 vCPUs (AMD EPYC), summing to 23 s.", "Together these used 26 vCPU-minutes."]}}